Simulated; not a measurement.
{"formula": "NaCa3PtO6", "space_group": "R-3c", "property": "relaxed structure and formation energy", "method": {"name": "r²SCAN", "program": "our DFT code", "known_error": "On oxides and halides in our tests, it missed measured formation enthalpies by 0.07 eV per atom and volumes by 1% on average. Its competing phases and elements may have used any of our builds. Put on one zero, their energies agreed within 0.13 meV per atom in nine of ten, but about one magnetic run in fifty ended in another state."}, "notes": ["A learned potential took the relaxation's first steps, and DFT finished it. No distortion of lower symmetry was looked for, except any that an order of spins or orbitals brings, so the crystal may be unstable against one.", "The values with spin–orbit coupling rest on a further run, with no atom moved and the spins started along c. All the others leave it out. In our tests on six compounds, our DFT code and VASP differed by 0.01 eV per atom on average in the coupling's effect on the formation energy.", "The hull is built from a list of measured and predicted phases of these elements, in the same method. Most of those were relaxed by a learned potential and then loosely by DFT, which in a few left the potential's cell as it was.", "In our tests the cohesive energies of 22 transition metals missed by 0.4 eV per atom on average, and a compound carries its elements' errors in proportion.", "The states at the Fermi level are averaged over about 0.1 eV.", "The formation energy is relative to bcc Na, fcc Ca, fcc Pt and O₂ molecules.", "Our list of phases has no other structure of this formula, so none was compared.", "Without a U, r²SCAN can turn an insulating oxide or halide with moments into a metal.", "The magnetic orders were compared without spin–orbit coupling, which is strong on Pt, and can change which is lowest.", "r²SCAN can give a metal moments that are too large, or that the real one lacks, and can choose the wrong order."], "caution": "Some of these results are doubtful; see the notes after them.", "values": {"formation_energy_eV_per_atom": -2.251, "energy_above_hull_meV_per_atom": 0, "cohesive_energy_eV_per_atom": 4.98, "band_gap_eV": 0.0, "states_at_fermi_level_per_eV_per_atom": 0.29, "unenhanced_sommerfeld_coefficient_mJ_per_K2_per_mol_of_atoms": 0.69, "density_g_per_cm3": 5.27, "volume_Å3_per_atom": 12.44, "magnetic_order": "ferromagnetic", "kind_of_order_is_decided_in_this_method": true, "net_moment_μB_per_formula_unit": 1.0, "formation_energy_with_spin_orbit_eV_per_atom": -2.268, "band_gap_with_spin_orbit_eV": 0.0, "states_at_fermi_level_with_spin_orbit_per_eV_per_atom": 0.33, "dimensions_of_bonding": 3, "is_polar": false, "nearest_neighbours_Å": {"Pt–O": 1.99, "Na–O": 2.34, "Ca–O": 2.37}, "neighbours": {"Na": "6 O at 2.34 Å [distorted NaO₆ trigonal prism]", "Ca": "8 O at 2.37 to 2.74 Å", "Pt": "6 O at 1.99 Å [PtO₆ octahedron]", "O": "1 Pt at 1.99 Å, 1 Na at 2.34 Å and 4 Ca at 2.37 to 2.74 Å"}, "shortest_distances_of_other_pairs_Å": {"Na–Pt": 2.79, "Ca–Pt": 3.11, "Na–Ca": 3.29, "Ca–Ca": 3.5}, "lowest_mixture_of_other_formulas": [{"formula": "CaO", "space_group": "Fm-3m", "share_of_atoms": 0.333, "formation_energy_eV_per_atom": -3.219, "structure_is_from": "the Materials Project"}, {"formula": "Ca5Pt3O12", "space_group": "P-62m", "share_of_atoms": 0.303, "formation_energy_eV_per_atom": -2.027, "structure_is_from": "our own calculations"}, {"formula": "Na2PtO3", "space_group": "Fddd", "share_of_atoms": 0.273, "formation_energy_eV_per_atom": -1.335, "structure_is_from": "the Materials Project"}, {"formula": "CaO2", "space_group": "C2/c", "share_of_atoms": 0.091, "formation_energy_eV_per_atom": -2.161, "structure_is_from": "OQMD"}], "energy_above_that_mixture_meV_per_atom": -4}, "structure": {"cell": {"a": 9.217, "c": 11.158}, "sites": [["Na", "6a", 0, 0, 0.25], ["Ca", "18e", 0.357, 0, 0.25], ["Pt", "6b", 0, 0, 0], ["O", "36f", 0.0323, 0.1922, 0.3992]], "relaxed_in": "r²SCAN", "before_relaxation": {"source": "a guess, made by putting other elements into another crystal's structure, and relaxing or resizing it with learned potentials", "space_group": "R-3c", "cell": {"a": 9.209, "c": 11.187}, "sites": [["Na", "6a", 0, 0, 0.25], ["Ca", "18e", 0.3596, 0, 0.25], ["Pt", "6b", 0, 0, 0], ["O", "36f", 0.0307, 0.1909, 0.3985]]}}, "notes_on_the_results": {"notes": ["Through its 6 O, Na shares faces with 2 Pt, edges with 9 Ca, and corners with 6 Ca. Through its 8 O, Ca shares faces with 4 Ca and 2 Pt, edges with 3 Na and 4 Ca, and corners with 2 Na, 4 Ca and 2 Pt. Through its 6 O, Pt shares faces with 2 Na and 6 Ca, and corners with 6 Ca.", "The relaxed crystal is itself among the listed phases, one built by analogy with a form of NaSr₃PtO₆.", "The Pt ions lie on a symmetry axis and, by a rough count from the net moment, may have their d level partly filled. Uniform strains that split it led to no clearly lower state, but no run started from a Jahn–Teller distortion that alternates from ion to ion. So r²SCAN could have missed a gap that needs such a distortion, or an order of the orbitals or charges.", "Its Fermi level lies about 0.3 eV below a gap of about 2.7 eV, with 2 holes between them for every 22 atoms."]}, "run_times": {"relaxation_and_ground_state": ["The learned potential PET-MAD, first guess at the structure, which DFT may not use (22 atoms): 15 s on 4 vCPUs (AMD EPYC).", "Our DFT code, r²SCAN single point, 4 runs (22 atoms): from 9 s (80 k-points, light settings) to 27 s (80 k-points, spin-polarised, light settings) on 4 vCPUs (Intel Xeon), summing to 75 s.", "Our DFT code, r²SCAN single point, 12 runs (spin-polarised): from 5 s (22 atoms, 128 k-points, light settings) to 64 s (44 atoms, 256 k-points) on 16 vCPUs (AMD EPYC), summing to 4.0 min.", "Our DFT code, r²SCAN relaxation, 8 runs (spin-polarised): from 11 s (22 atoms, 128 k-points, 5 steps) to 8.2 min (44 atoms, 256 k-points, 2 steps) on 16 vCPUs, summing to 19 min.", "Our DFT code, r²SCAN single point (22 atoms, 80 k-points, spin-polarised, light settings): 22 s on 16 vCPUs (AMD EPYC).", "Our DFT code, r²SCAN single point with band energies, 5 runs (22 atoms, 8×8×8 k-mesh, spin-polarised): from 15 s (bands at 4 k-points) to 34 s (bands at 303 k-points) on 16 vCPUs (AMD EPYC), summing to 2.0 min.", "Our DFT code, r²SCAN single point with density of states (22 atoms, 80 k-points, 640-point k-mesh for the density of states, spin-polarised): 13 s on 16 vCPUs (AMD EPYC).", "Our DFT code, r²SCAN+SOC single point with density of states (22 atoms, 80 k-points, 640-point k-mesh for the density of states): 51 s on 16 vCPUs (AMD EPYC).", "Together these used 7.0 vCPU-hours."]}}